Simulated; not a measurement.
{"formula": "LaPt2In", "space_group": "P6_3/mmc", "property": "surface energy and work function", "of": {"face": "(1 0 -1 0)", "termination": "half a plane of In, with LaPt2 at 1.34 Å beneath it as cut"}, "method": {"name": "r²SCAN on a slab", "program": "dft", "known_error": "In our r²SCAN tests, work functions were 0.2 eV too low on average and up to 0.7 (37 faces of 16 crystals), and five elements' mean surface energies within 21% of measurement; compounds' are untested."}, "notes": ["The surface stress is rough: in our test on one face of a metal, it went from 0.8 to 1.9 N/m with the mesh and the thickness.", "The cut leaves half of one plane on each side, and a face that ends in a whole plane can have very different values.", "The cut breaks 13.6 La–In (3.58 Å), 13.6 Pt–In (2.78 Å), 9.1 La–Pt (3.12 Å) and 4.5 Pt–Pt (3.08 Å) bonds per nm², for the two new faces together.", "The slab is bare and stoichiometric. A learned potential (PET-OMat) chose its cut and starting positions, from which r²SCAN relaxed it. A reconstruction may have been missed, and no other thickness was tried.", "The values leave out spin–orbit coupling."], "caution": "The crystal's structure or ground state is in some doubt; see the notes after the results.", "values": {"surface_energy_J_per_m2": 1.17, "work_function_eV": 3.68, "tensile_surface_stress_averaged_over_directions_N_per_m": 1.6, "outer_atoms_move_out_from_slab_middle_A": {"In": -0.07}}, "structure": {"cell": {"a": 4.629, "c": 9.502}, "sites": [["La", "2c", "1/3", "2/3", 0.25], ["Pt", "4f", "1/3", "2/3", 0.5803], ["In", "2a", 0, 0, 0]], "relaxed_in": "r²SCAN", "starting_structure": "a calculated one from the Alexandria database", "slab": {"atoms": 48, "thickness_A": 12.0, "surface_cell": {"a": 9.5, "b": 9.26, "gamma": 90.0}}}, "ground_state": {"method": "r²SCAN", "program": "dft", "energy_above_hull_meV_per_atom": 5, "magnetic_order": "none"}, "notes_on_the_results": {"notes": ["Another cut of this face gives 1.19 J/m², as the mean of its two sides.", "The remaining notes are on the crystal's structure and ground state.", "Another structure of this formula, one built by analogy with a form of LiLaPt₂, in space group Pnma, lies 5 meV per atom below the crystal."]}, "run_times": {"this_property": ["The learned potential PET-OMat, first guess at the structure, which DFT may not use (8 atoms): 7 s on 4 vCPUs (AMD EPYC).", "The learned potential PET-OMat, screening and relaxations of candidate slabs, 3 runs (at most 112 atoms): from 40 s (1 face) to 4.3 min (13 faces) on 16 vCPUs, summing to 6.3 min.", "r²SCAN relaxation in a fixed cell, 7 runs (cell with vacuum): from 13 s (16 atoms, 64 k-points, 5 steps) to 9.3 min (80 atoms, 16 k-points, 6 steps) on 16 vCPUs, summing to 19 min.", "r²SCAN single point, 11 runs: from 18 s (16 atoms, 588 k-points) to 3.2 min (40 atoms, 48 k-points, cell with vacuum) on 16 vCPUs, summing to 17 min.", "r²SCAN single point, 2 runs (8 atoms): 22 s (1,008 k-points) and 89 s (1,224 k-points) on 4 vCPUs (Intel Xeon).", "Together these used 11 vCPU-hours.", "These runs were for 7 cuts of its faces together."]}}